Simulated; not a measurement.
{"formula": "Co8Ge", "space_group": "I4/mmm", "property": "magnetocrystalline anisotropy and orbital moments", "method": {"name": "r²SCAN with spin–orbit coupling, in the projected form, by second variation, summed by tetrahedra, without the spins' canting", "program": "dft", "known_error": "On 20 ferromagnetic metals in our tests, given their measured structures and orders, it had the measured easy direction for 16 and the anisotropy constant within a factor of two for 10, but another order can reverse its sign. r²SCAN has no unique form for spins that can tilt. On 60 random magnets with small cells, in the DFT code but with smearing, older PAW data and coarser k-meshes, the spin–orbit part in its multicollinear form, which we trust less, differed from the projected form's by a median of 21%, and had the other sign for 6."}, "notes": ["The anisotropy is for 0 K, and includes the dipolar energy. We haven't tested the orbital moments against measurements.", "An element's sites are numbered as they come in the structure.", "The remaining notes are on the crystal's structure and ground state.", "r²SCAN puts the magnetic metals Cr, Fe and Co too low in energy beside many of their compounds, so one that has been made can seem unstable, most of all where that element is among its competing phases.", "r²SCAN can give a metal moments that are too large, or that the real one lacks, and can choose the wrong order."], "structure": {"cell": {"a": 7.517, "c": 3.553}, "sites": [["Co", "8h", 0.3284, 0.3284, 0], ["Co", "8i", 0.3391, 0, 0], ["Ge", "2a", 0, 0, 0]], "relaxed_in": "r²SCAN", "starting_structure": "a calculated one from the Alexandria database"}, "values": {"anisotropy_constant_MJ_per_m3": -0.39, "anisotropy_energy_meV_per_magnetic_atom": -0.031, "easy_plane_at_right_angles_to": "c", "direction_is_clear_of_the_k_point_error": true, "field_that_turns_it_out_of_the_plane_T": 0.61, "spin_magnetisation_T": 1.62, "orbital_moments_μB": {"spins along c": {"Co1": 0.073, "Co2": 0.065}, "spins along a": {"Co1": 0.068, "Co2": 0.071}}}, "ground_state": {"method": "r²SCAN", "program": "dft", "energy_above_hull_meV_per_atom": 48, "magnetic_order": "ferromagnetic"}, "notes_on_the_results": {"notes": ["Spin–orbit coupling is added to the collinear state by second variation. In r²SCAN the spin moments within atomic spheres are Co1 1.83, Co2 1.86 μB.", "The spins lie in the plane at right angles to c. Along c they cost 0.0307 meV per magnetic atom more, so K = −0.392 MJ/m³, to within about 0.044 from the k-points and how they are summed.", "In meV per magnetic atom, the energy along a less that along c is made of −0.0279 from spin–orbit coupling in second variation with smearing, −0.0047 from removing the smearing and +0.0019 from the dipolar fields between the atoms (without a sample's shape). Half the change in each element's spin–orbit energy is Co −0.0249, Ge −0.0026. That splits what two elements cause together equally between them, and would add up to the first part if second order were exact.", "Orbital moments are means over a site's atoms, projected on orthogonalised (Löwdin) atomic orbitals, in second variation, and positive where parallel to the atom's spin.", "As a magnet it has no easy axis, and so no magnetic hardness.", "The dipolar part is summed over the spin density of the run without spin–orbit coupling. It leaves out each atom's field on itself, taking an atom to be all the points that lie nearest to it. With touching spheres as the atoms, it would be +0.0018 meV per magnetic atom, in place of +0.0019.", "In its projected form, r²SCAN sees the spin density only along the direction that is being tested, so a tilt of the spins away from that direction has no exchange field. Symmetry lets the spins cant when they lie along some of these directions. The projected form leaves out the energy of that canting, which can exceed the whole anisotropy, and reverse its sign.", "The finest k-mesh has 3,000 points. The directions' energies are summed on it by tetrahedra, which have no smearing but converge more slowly with the k-mesh. The density, the spin and orbital moments and the elements' shares have a Gaussian smearing of 0.1 eV. The PAW data and the cutoff, of 561 eV, are the defaults of the DFT code."]}, "run_times": {"this_property": ["r²SCAN single point (9 atoms, 375 k-points, spin-polarised): 24 s on 4 vCPUs (Intel Xeon).", "NumPy and SciPy, dipolar sum over the spin density: 5 s on 4 vCPUs (Intel Xeon).", "r²SCAN single point with force-theorem magnetic anisotropy, continued from the converged state (9 atoms, 375 k-points, 3,000-point k-mesh for the non-self-consistent bands, spin-polarised): 3.1 min on 4 vCPUs (Intel Xeon).", "Together these used 15 vCPU-minutes."]}}